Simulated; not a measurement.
{"formula": "Sn4Se3S", "space_group": "P2/c", "property": "plasma frequency and Fermi velocity", "method": {"name": "r²SCAN+rVV10", "program": "The DFT code and BoltzTraP2 26.3.1", "known_error": "In our tests on 28 metals, its plasma frequencies missed the measured ones by 13% in the median and were mostly too high, most of all in the magnets Fe and FeSn, at 1.7 and 2.6 times the measured."}, "notes": ["The remaining notes are on the crystal's structure and ground state.", "The ground state's two gaps alone don't show whether spin–orbit coupling has inverted the bands."], "caution": "Some of these results are doubtful; see the notes after them.", "structure": {"cell": {"a": 7.249, "b": 8.463, "c": 7.277, "beta": 109.71}, "sites": [["Sn", "4g", 0.2572, 0.1353, 0.0081], ["Sn", "4g", 0.2532, 0.3723, 0.4949], ["Se", "2e", 0, 0.1365, 0.25], ["Se", "2e", 0, 0.625, 0.25], ["Se", "2f", 0.5, 0.8743, 0.25], ["S", "2f", 0.5, 0.3597, 0.25]], "relaxed_in": "r²SCAN+rVV10", "starting_structure": "a calculated one from the Alexandria database"}, "values": {"plasma_frequency_eV": null, "rms_fermi_velocity_1e5_m_per_s": null, "resistivity_times_mean_free_path_1e-16_ohm_m2": null}, "ground_state": {"method": "r²SCAN+rVV10", "program": "dft", "energy_above_hull_meV_per_atom": 58, "magnetic_order": "none"}, "notes_on_the_results": {"notes": ["The sums over the Fermi surface are at 300 K, without spin–orbit coupling. The plasma frequency is Drude's, unscreened. All electrons are taken to have one mean free path λ, which isn't calculated. Correlations that make electrons heavier are left out. The figures below failed a check, so they are only a guide, and aren't given as values.", "The plasma frequency is 0.53 eV at 15° from [10−1], 0.49 along b and 0.46 at 15° from [101], with a root mean square of 0.50. The root-mean-square velocity is 4.92 × 10⁵ m/s. On their own k-mesh, these sums have 0.010 states per eV and atom at the Fermi level.", "The resistivity times λ is 918 × 10⁻¹⁶ Ω m² at 9° from [10−1], 1100 along b and 1200 at 9° from [101], with a harmonic mean of 1100. A product of over 999 isn't given as a value, since it is only rough, and the k-mesh's noise can make it far too low.", "With under 0.02 states per eV and atom at the Fermi level the sums are unsure, since the k-meshes may miss or misjudge such small pockets of carriers. The valence and conduction bands overlap by next to nothing, if at all, so the number of carriers depends strongly on the temperature.", "These figures aren't settled: between the two densest k-meshes that were used, the lowest, the middle and the highest plasma frequency differ by 0.05, 0.04 and 0.05 eV, and their root mean square by 9%.", "These figures fail our check of the slopes at some points, where the interpolated ones are about 11% too shallow.", "The remaining notes are on the crystal's structure and ground state.", "Started from a learned potential's guess instead, DFT relaxes the crystal into another form, with space group P2/c and 26.54 Å³ per atom, which is 4 meV per atom lower.", "Another structure of this formula, one from OQMD in space group Pm, lies 54 meV per atom below the crystal.", "The ground state's bands, in r²SCAN+rVV10, touch or overlap only slightly, and that functional can close a real gap."]}, "run_times": {"this_property": ["r²SCAN+rVV10 single point with band energies, 30 runs (16 atoms, 60 k-points): from 12 s (bands at 63 k-points) to 2.1 min (bands at 1,402 k-points) on 16 vCPUs (AMD EPYC), summing to 43 min.", "BoltzTraP2, band interpolation and Boltzmann transport, 5 runs (16 atoms): from 3 s (4 bands, 63 irreducible k-points) to 49 s (5 bands, 2,916 irreducible k-points) on 4 vCPUs (AMD EPYC), summing to 63 s.", "BoltzTraP2, band interpolation and Boltzmann transport, 2 runs (16 atoms, 5 bands): 2.5 min (8,245 irreducible k-points) and 17 min (16,822 irreducible k-points) on 32 vCPUs.", "Together these used 22 vCPU-hours."]}}